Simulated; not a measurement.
{"material": "amorphous Ta₂O₅", "defect": "interstitial Ti", "method": "These results are calculated by density functional theory, in the hybrid HSE06 unless a key names another functional. The film is modelled by 6 periodic cells, with no surface, which were chosen from 8 for a low energy and a wide gap. First the learned potential PET-MAD-S 1.6 quenched them from the melt at about 70 K/ps, with springs to keep hot anions from pairing. r²SCAN then aged each by keeping whichever of over 100 local disturbances lowered it, and r²SCAN+rVV10 relaxed it to zero stress. Plain r²SCAN then relaxed its atoms once more. Each site is a random hollow of a cell. The film only relaxes about the defect, and isn't melted or annealed with it, so an impurity that was there during growth may be bonded otherwise. The search can move the defect by a bond or more, and to another place at each charge. Our plane-wave PAW DFT code relaxed each charge at fixed volume and spin, first in r²SCAN (500 eV) from distorted starts and from the neighbouring charges' structures, and then in HSE06 (450 eV) from the best of those, at Γ. Spin–orbit coupling and zero-point motion are left out. Charged cells have Kumagai and Oba's correction, and vertical levels that of Gake et al., both in our own code, with the film's dielectric constants from perturbation theory in r²SCAN, at Γ in one to three of its cells. A carrier that is trapped away from the defect gets a point charge of its own, even in a neutral cell. With a distant carrier the correction is rough, and can be off by more than the error stated below.", "known_error": "In our tests, mostly on vacancies, H and main-group guests in oxides and nitrides, a site's thermodynamic level in HSE06 moved by 0.05 eV in VASP at the same structures (root mean square), by 0.2 in a cell four times as large, and by 0.2 with 60% more starts, which moved a mean of six sites by 0.1. Most hardly moved, and a few by 1 eV or more. Those starts moved HSE06's vertical levels by 0.4 eV, and formation energies in both HSE06 and r²SCAN by 0.2, apart from two sites in Si₃N₄. Where we compared them, HSE06's gaps of such cells lay from about 1.5 eV under measured ones (SiO₂ and AlN) to about 1 over (Nb₂O₅), so whether a level near an edge is in a real film's gap isn't settled.", "check_against_measurements": "In HSE06, eleven vertical levels in amorphous oxides were 0.9 eV from measured absorption, photoemission and detrapping energies (root mean square), which misses our bar of 0.6, though an absorption also has the attraction that these leave out. The error in a change was 1.2 eV, against 2.1 for predicting none. HSE06's thermodynamic levels in two silicate glasses failed against redox potentials in melts: under 80% of pairs were in order, and changes were worse than predicting none. A melt compensates each charge and these cells don't, and the errors follow the defect's charge, by about 1 eV for each unit.", "definitions": "A level is the Fermi level at which two relaxed charges are equal in energy, whatever barrier lies between them. A vertical level keeps the atoms of its first charge, and has no attraction between electron and hole. Each method's edges are its own highest filled and lowest empty levels of the same cell with nothing added. They can be tail states, and they and the film's own traps can lie on the miscoordinated atoms that a fast quench leaves. U is the level at which a charge gains an electron less that at which it loses one. It is given only at sites where every carrier is on or beside the defect, and the spin on the Ti changes in both steps with no bond between anions made or broken, so its mean needn't be the difference of the mean levels. A carrier counts as spread if under about half of it lies in a sphere of 15 atoms' volume. So small a cell can't hold a shallow, hydrogen-like state. A state with no unpaired electron is spin-restricted. Each method has its own state of each charge, which is the lowest that it found, except that one with a spread carrier has to be 0.7 eV lower to count, and one with a carrier trapped elsewhere 0.5 eV. Charges that weren't tried can be lower, as the film itself can trap further carriers. A bond is any contact within 0.45 Å of the covalent radii's sum that no third atom bridges at over 80°. But two cations, or two anions, that have two N or O neighbours in common count as bonded only if they share a filled orbital near the gap. Formation energies have the Fermi level at the method's own valence edge, and exchange atoms with ω-Ti. They leave out what the glass itself gained, where undoing the defect shows a gain. If the Ti held all the change, its formal valence would be the charge.", "charges_tried": ["+4", "+3", "+2", "+1", "0"], "sites": 6, "levels": [{"charges": "+4/+3", "above_valence_edge_in_hse06_ev": {"mean": 2.97, "standard_deviation": 0.48, "sites": 6}, "below_conduction_edge_in_hse06_ev": {"mean": 1.92, "standard_deviation": 0.46, "sites": 6}, "above_valence_edge_by_site_in_hse06_ev": [3.01, 3.61, 2.7, 3.37, 2.87, 2.25], "above_valence_edge_in_r2scan_ev": {"mean": 2.46, "standard_deviation": 0.43, "sites": 6}}, {"charges": "+3/+2", "above_valence_edge_in_hse06_ev": {"mean": 3.92, "standard_deviation": 0.15, "sites": 6}, "below_conduction_edge_in_hse06_ev": {"mean": 0.97, "standard_deviation": 0.09, "sites": 6}, "above_valence_edge_by_site_in_hse06_ev": [3.77, 3.94, 3.84, 4.17, 3.8, 3.98], "above_valence_edge_in_r2scan_ev": {"mean": 3.0, "standard_deviation": 0.22, "sites": 6}}, {"charges": "+2/+1", "above_valence_edge_in_hse06_ev": {"mean": 4.03, "standard_deviation": 0.2, "sites": 6}, "below_conduction_edge_in_hse06_ev": {"mean": 0.86, "standard_deviation": 0.24, "sites": 6}, "above_valence_edge_by_site_in_hse06_ev": [4.1, 3.94, 4.36, 4.02, 3.77, 3.95], "above_valence_edge_where_all_carriers_are_on_or_beside_the_defect_in_hse06_ev": {"mean": 4.03, "standard_deviation": 0.25, "sites": 4}, "above_valence_edge_in_r2scan_ev": {"mean": 3.25, "standard_deviation": 0.15, "sites": 6}, "notes_on_hse06": ["At 2 of the 6 sites a carrier lies mainly on the film's atoms beyond the defect's first neighbours at charge +1, in a trap that the film has anyway or that the defect made.", "At 1 of the 6 sites the spin changes on the atoms beside the Ti, and hardly on the Ti itself."]}, {"charges": "+1/0", "above_valence_edge_in_hse06_ev": {"mean": 4.54, "standard_deviation": 0.31, "sites": 6}, "below_conduction_edge_in_hse06_ev": {"mean": 0.35, "standard_deviation": 0.33, "sites": 6}, "above_valence_edge_by_site_in_hse06_ev": [4.11, 4.28, 4.88, 4.45, 4.71, 4.79], "above_valence_edge_where_all_carriers_are_on_or_beside_the_defect_in_hse06_ev": {"mean": 4.79, "standard_deviation": 0.09, "sites": 3}, "above_valence_edge_in_r2scan_ev": {"mean": 3.66, "standard_deviation": 0.15, "sites": 6}, "notes_on_hse06": ["At 2 of the 6 sites a carrier lies mainly on the film's atoms beyond the defect's first neighbours at charge +1 and 0, in a trap that the film has anyway or that the defect made.", "At 1 of the 6 sites it lies above the conduction edge, so charge 0 is at best metastable.", "At 1 of the 6 sites a carrier lies mainly on the film's atoms beyond the defect's first neighbours at charge 0, in a trap that the film has anyway or that the defect made."]}, {"charges": "+3/+1", "above_valence_edge_in_hse06_ev": {"mean": 3.97, "standard_deviation": 0.12, "sites": 6}, "below_conduction_edge_in_hse06_ev": {"mean": 0.91, "standard_deviation": 0.13, "sites": 6}, "above_valence_edge_by_site_in_hse06_ev": [3.94, 3.94, 4.1, 4.1, 3.79, 3.96], "above_valence_edge_where_all_carriers_are_on_or_beside_the_defect_in_hse06_ev": {"mean": 3.99, "standard_deviation": 0.15, "sites": 4}, "above_valence_edge_in_r2scan_ev": {"mean": 3.13, "standard_deviation": 0.12, "sites": 6}, "notes_on_hse06": ["At 2 of the 6 sites a carrier lies mainly on the film's atoms beyond the defect's first neighbours at charge +1, in a trap that the film has anyway or that the defect made."]}], "vertical_levels": [{"from_charge": "+4", "to_charge": "+3", "above_valence_edge_in_hse06_ev": {"mean": 3.95, "standard_deviation": 0.35, "sites": 5}, "below_conduction_edge_in_hse06_ev": {"mean": 0.94, "standard_deviation": 0.28, "sites": 5}, "above_valence_edge_by_site_in_hse06_ev": [3.99, null, 3.7, 4.48, 4.01, 3.58], "notes_on_hse06": ["At 1 of the 6 sites there is no value, as a carrier lay away from the defect, the orbital nearest the gap wasn't the defect's, the changed state wasn't found on it, or a calculation failed. The mean leaves such sites out."]}, {"from_charge": "+3", "to_charge": "+4", "above_valence_edge_in_hse06_ev": {"mean": 1.42, "standard_deviation": 0.38, "sites": 6}, "below_conduction_edge_in_hse06_ev": {"mean": 3.46, "standard_deviation": 0.34, "sites": 6}, "above_valence_edge_by_site_in_hse06_ev": [1.55, 1.36, 1.49, 2.05, 1.14, 0.94]}, {"from_charge": "+2", "to_charge": "+3", "above_valence_edge_in_hse06_ev": {"mean": 2.64, "standard_deviation": 0.45, "sites": 6}, "below_conduction_edge_in_hse06_ev": {"mean": 2.25, "standard_deviation": 0.45, "sites": 6}, "above_valence_edge_by_site_in_hse06_ev": [2.67, 2.95, 2.86, 3.02, 1.79, 2.52]}, {"from_charge": "+2", "to_charge": "+1", "above_valence_edge_in_hse06_ev": {"mean": 4.69, "sites": 1}, "below_conduction_edge_in_hse06_ev": {"mean": 0.36, "sites": 1}, "above_valence_edge_by_site_in_hse06_ev": [null, null, null, 4.69, null, null], "notes_on_hse06": ["At 5 of the 6 sites there is no value, as a carrier lay away from the defect, the orbital nearest the gap wasn't the defect's, the changed state wasn't found on it, or a calculation failed. The mean leaves such sites out."]}, {"from_charge": "+1", "to_charge": "+2", "above_valence_edge_in_hse06_ev": {"mean": 3.24, "standard_deviation": 0.3, "sites": 3}, "below_conduction_edge_in_hse06_ev": {"mean": 1.7, "standard_deviation": 0.27, "sites": 3}, "above_valence_edge_by_site_in_hse06_ev": [null, null, null, 3.43, 2.89, 3.39], "notes_on_hse06": ["At 3 of the 6 sites there is no value, as a carrier lay away from the defect, the orbital nearest the gap wasn't the defect's, the changed state wasn't found on it, or a calculation failed. The mean leaves such sites out."]}, {"from_charge": "0", "to_charge": "+1", "above_valence_edge_in_hse06_ev": {"mean": 3.91, "standard_deviation": 0.38, "sites": 3}, "below_conduction_edge_in_hse06_ev": {"mean": 0.94, "standard_deviation": 0.42, "sites": 3}, "above_valence_edge_by_site_in_hse06_ev": [null, null, 4.29, null, 3.54, 3.91], "notes_on_hse06": ["At 3 of the 6 sites there is no value, as a carrier lay away from the defect, the orbital nearest the gap wasn't the defect's, the changed state wasn't found on it, or a calculation failed. The mean leaves such sites out."]}], "u_by_charge_in_hse06_ev": {"+3": {"mean": 0.95, "standard_deviation": 0.47, "sites": 6}, "+2": {"mean": -0.07, "standard_deviation": 0.06, "sites": 3}, "+1": {"mean": 0.89, "standard_deviation": 0.07, "sites": 2}}, "states_in_hse06": [{"charge": "+4", "sites_where_it_is_the_lowest_of_the_charges_tried_somewhere_in_the_gap": 6, "sites_by_unpaired_electrons": {"0": 6}, "bonds_of_the_added_Ti": {"O": {"mean_number": 5.3, "mean_length_angstrom": 1.95}}, "formation_energy_in_r2scan_ev": {"mean": -12.34, "standard_deviation": 0.41, "sites": 6}}, {"charge": "+3", "sites_by_where_its_carriers_lie": {"on or beside the defect": 6}, "sites_where_it_is_the_lowest_of_the_charges_tried_somewhere_in_the_gap": 6, "sites_by_unpaired_electrons": {"1": 6}, "sites_by_element_with_most_spin": {"Ti": 6}, "spin_on_the_added_Ti_where_the_state_has_unpaired_electrons": {"mean": 0.88, "standard_deviation": 0.06, "sites": 6}, "bonds_of_the_added_Ti": {"O": {"mean_number": 5.2, "mean_length_angstrom": 2.04}}, "formation_energy_in_r2scan_ev": {"mean": -9.87, "standard_deviation": 0.26, "sites": 6}}, {"charge": "+2", "sites_by_where_its_carriers_lie": {"on or beside the defect": 6}, "sites_where_it_is_the_lowest_of_the_charges_tried_somewhere_in_the_gap": 2, "sites_by_unpaired_electrons": {"2": 4, "0": 2}, "sites_by_element_with_most_spin": {"Ti": 4}, "spin_on_the_added_Ti_where_the_state_has_unpaired_electrons": {"mean": 1.43, "standard_deviation": 0.16, "sites": 4}, "bonds_of_the_added_Ti": {"O": {"mean_number": 5.5, "mean_length_angstrom": 2.11}}, "formation_energy_in_r2scan_ev": {"mean": -6.88, "standard_deviation": 0.25, "sites": 6}}, {"charge": "+1", "sites_by_where_its_carriers_lie": {"on or beside the defect": 4, "some trapped elsewhere in the film": 2}, "sites_where_it_is_the_lowest_of_the_charges_tried_somewhere_in_the_gap": 6, "sites_by_unpaired_electrons": {"1": 6}, "sites_by_element_with_most_spin": {"Ti": 6}, "the_guests_spin_and_bonds_are_of": "the 4 of these sites with no carrier elsewhere", "spin_on_the_added_Ti_where_the_state_has_unpaired_electrons": {"mean": 1.08, "standard_deviation": 0.27, "sites": 4}, "bonds_of_the_added_Ti": {"O": {"mean_number": 5.2, "mean_length_angstrom": 2.13}}, "formation_energy_in_r2scan_ev": {"mean": -3.62, "standard_deviation": 0.3, "sites": 6}}, {"charge": "0", "sites_by_where_its_carriers_lie": {"some trapped elsewhere in the film": 3, "on or beside the defect": 3}, "sites_where_it_is_the_lowest_of_the_charges_tried_somewhere_in_the_gap": 5, "sites_by_unpaired_electrons": {"0": 4, "2": 2}, "sites_by_element_with_most_spin": {"Ti": 2}, "the_guests_spin_and_bonds_are_of": "the 3 of these sites with no carrier elsewhere", "bonds_of_the_added_Ti": {"O": {"mean_number": 4.3, "mean_length_angstrom": 2.04}, "Ta": {"mean_number": 0.7, "mean_length_angstrom": 2.51}}, "formation_energy_in_r2scan_ev": {"mean": 0.04, "standard_deviation": 0.25, "sites": 6}}], "film": {"cells": 6, "atoms_in_a_cell": {"O": 75, "Ta": 30}, "atoms_of_all_its_cells_by_number_of_bonds_in_r2scan": {"O": {"2": 305, "3": 144, "4": 1}, "Ta": {"4": 2, "5": 50, "6": 109, "7": 18, "8": 1}}, "density_in_r2scan_rvv10_g_per_cm3": 7.66, "static_dielectric_constant_in_r2scan": 22.49, "electronic_dielectric_constant_in_r2scan": 4.44, "gap_in_hse06_ev": 4.88, "gap_in_r2scan_ev": 3.78, "cells_found_to_trap_one_hole_stably_with_nothing_added_in_hse06": "6 of 6", "level_of_that_hole_above_valence_edge_in_hse06_ev": {"mean": 1.01, "standard_deviation": 0.08, "sites": 6}, "cells_found_to_trap_one_electron_stably_with_nothing_added_in_hse06": "6 of 6", "level_of_that_electron_above_valence_edge_in_hse06_ev": {"mean": 4.6, "standard_deviation": 0.14, "sites": 6}}, "run_times": ["a batch of r²SCAN relaxations in our DFT code, 196 runs (105 to 106 atoms): 13 to 815 s each on 16 vCPUs (AMD EPYC, Intel Xeon).", "a batch of HSE06 relaxations in our DFT code, 56 runs (105 to 106 atoms): 47 to 1,600 s each on 16 vCPUs (AMD EPYC, Intel Xeon).", "a batch of HSE06 single points in our DFT code, 6 runs (106 atoms): 154 to 603 s each on 16 vCPUs (AMD EPYC)."]}